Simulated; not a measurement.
{"formula": "Ba4Mn3HfO12", "space_group": "R-3m", "property": "lattice thermal conductivity", "of": {"temperature_K": 600}, "method": {"name": "the phonons' Boltzmann equation with three-phonon, four-phonon and isotope scattering but none by spins, and wave-like tunnelling between branches, on forces from r²SCAN+U", "program": "The DFT code, phono3py 4.13 and FourPhonon 1.3, with our own scripts for the force constants", "known_error": "In our test of r²SCAN near 300 K on 44 crystals that are bonded in three dimensions, it lay typically 13% above single crystals' measured values and 50% above polycrystals', and one in ten was off by a factor of 2. None of those was a metal or a magnet, or held hydrogen."}, "notes": ["The crystal is taken as perfectly ordered, and any mixing of its elements on one kind of site, as in a solid solution, would usually lower the conductivity, and greatly if their masses differ widely.", "The conductivity is a mean over directions, for the perfect lattice as it is at 0 K, whether or not that survives to this temperature.", "The force constants were fitted to the forces in 36 randomly displaced supercells, with Born charges found by perturbation theory with PBEsol+U, on the crystal as relaxed in that, with a U of 3.9 eV on Mn.", "The forces are those of the antiferromagnetic state that was calculated, at 0 K. Heat that the spins carry is left out, and so is their scattering of phonons. That scattering would lower the lattice's part, above all where the spins are disordered. In our test at 300 K, MnF₂, MnO and MnTe, and NiO and Fe₂O₃ with a U, came out at 0.7 to 1.4 times their measured conductivities, but Cr₂O₃ at 3.4 times.", "The strongest bonds set the cubic forces' share, which says little of a loosely held atom.", "The carriers' medians are weighted by the heat that each mode carries, and that of the free path needn't be the product of the other two. These medians follow whichever modes still carry the heat, so more scattering can raise them.", "Branches are counted from the lowest at each wavevector.", "The phonons' mesh has 441 wavevectors, and a listed mode's share of the heat is that of all its equivalent wavevectors together. The modes nearest Γ also stand for the longer waves that the mesh misses, so their shares, and those of the lowest frequencies, depend on the mesh.", "Tunnelling between branches is in the conductivity, and is left out of the shares of the heat and of the medians.", "An element's sites are numbered in the order in which the structure lists them.", "The heat capacity and the diffusivity too are the vibrations' alone.", "Wavevectors q are in the reciprocal axes of the conventional cell.", "The values leave out spin–orbit coupling.", "The remaining notes are on the crystal's structure and ground state.", "In our tests on oxides, the gap in r²SCAN with a U missed measured ones by 0.5 eV on average, and was about as often too wide as too narrow.", "r²SCAN+U can choose the wrong magnetic order, or give one to a crystal that really has none."], "structure": {"cell": {"a": 5.732, "c": 28.128}, "sites": [["Ba", "6c", 0, 0, 0.2145], ["Ba", "6c", 0, 0, 0.3708], ["Mn", "3a", 0, 0, 0], ["Mn", "6c", 0, 0, 0.0889], ["Hf", "3b", 0, 0, 0.5], ["O", "18h", 0.1466, 0.8534, 0.9568], ["O", "18h", 0.1614, 0.8386, 0.1247]], "relaxed_in": "r²SCAN+U (U = 1.7 eV on Mn)", "starting_structure": "a guess, made by putting other elements into another crystal's structure, and relaxing or resizing it with learned potentials"}, "values": {"conductivity_W_per_m_K": 2.9, "conductivity_by_axis_W_per_m_K": {"a": 2.8, "b": 2.8, "c": 3.0}, "isotopically_pure_conductivity_W_per_m_K": 2.9, "conductivity_in_100_nm_grains_W_per_m_K": 2.4, "conductivity_by_axis_within_one_100_nm_grain_W_per_m_K": {"a": 2.3, "b": 2.3, "c": 2.5}, "frequency_below_which_heat_is_carried_in_100_nm_grains_cm-1": {"50%": 68, "90%": 309}, "percent_of_heat_by_the_lowest_three_branches_in_100_nm_grains": 55, "lattice_thermal_diffusivity_mm2_per_s": 0.99, "isochoric_heat_capacity_MJ_per_m3_K": 2.91, "heat_carriers": {"median_free_path_nm": 17, "median_speed_km_per_s": 2.8, "median_lifetime_ps": 6.3, "percent_of_heat_capacity_that_carries_half_the_heat": 0.6}, "frequency_below_which_heat_is_carried_cm-1": {"50%": 59, "90%": 282}, "percent_of_heat_by_frequency_cm-1": {"0 to 50": 30, "50 to 100": 40, "100 to 150": 8, "150 to 200": 5, "200 to 250": 4, "250 to 300": 5, "300 to 350": 2, "350 to 400": 2, "over 400": 5}, "percent_of_heat_by_branch": {"1": 17, "2": 21, "3": 25, "4": 1, "5": 2, "6": 1, "7 to 60": 32}, "modes_that_carry_the_most_heat": [{"branch": 3, "at": "q = (1/7, 0, 0)", "equivalent_wavevectors": 6, "frequency_cm-1": 56, "speed_km_per_s": 5.5, "lifetime_ps": 11, "percent_of_heat": 6.4}, {"branch": 3, "at": "q = (1/7, 0, 1/3)", "equivalent_wavevectors": 6, "frequency_cm-1": 59, "speed_km_per_s": 5.4, "lifetime_ps": 8.8, "percent_of_heat": 4.2}, {"branch": 3, "at": "q = (0, 1/7, 1/3)", "equivalent_wavevectors": 6, "frequency_cm-1": 59, "speed_km_per_s": 5.5, "lifetime_ps": 8.5, "percent_of_heat": 4.2}, {"branch": 3, "at": "q = (0, 0, 1/3)", "equivalent_wavevectors": 2, "frequency_cm-1": 25, "speed_km_per_s": 6.3, "lifetime_ps": 45, "percent_of_heat": 3.8}, {"branch": 2, "at": "q = (1/7, 0, 0)", "equivalent_wavevectors": 6, "frequency_cm-1": 33, "speed_km_per_s": 3.2, "lifetime_ps": 18, "percent_of_heat": 3.6}, {"branch": 2, "at": "q = (1/7, 0, 1/3)", "equivalent_wavevectors": 6, "frequency_cm-1": 35, "speed_km_per_s": 3.2, "lifetime_ps": 15, "percent_of_heat": 2.5}, {"branch": 1, "at": "q = (0, 1/7, 1/3)", "equivalent_wavevectors": 6, "frequency_cm-1": 33, "speed_km_per_s": 3.4, "lifetime_ps": 12, "percent_of_heat": 2.5}, {"branch": 2, "at": "q = (0, 1/7, 1/3)", "equivalent_wavevectors": 6, "frequency_cm-1": 35, "speed_km_per_s": 3.2, "lifetime_ps": 14, "percent_of_heat": 2.4}], "heat_capacity_weighted_anharmonic_linewidth_percent_of_frequency": 3.0, "cubic_forces_at_classical_thermal_displacements_percent_of_harmonic": 20, "four_phonon_percent_of_heat_carrying_phonons_scattering": 10, "tunnelling_percent_of_conductivity": 18}, "ground_state": {"method": "r²SCAN+U", "program": "dft", "energy_above_hull_meV_per_atom": 0, "magnetic_order": "antiferromagnetic"}, "notes_on_the_results": {"notes": ["The conductivity would be 10% higher without four-phonon scattering, and unchanged in the relaxation-time approximation.", "Our own correction for the longest sound waves, which phono3py's mesh samples poorly, gives 11% of the conductivity.", "The grains' walls are taken to scatter every phonon. The conductivity in grains includes 0.51 W/(m K) of tunnelling, which was calculated again with the walls' scattering added to the modes' widths. The values by axis within one grain include tunnelling.", "Tunnelling isn't calculated again for the mean values without four-phonon scattering and with one isotope of each element, but is held at 0.51 W/(m K).", "By the fitted force constants, the lowest optical mode at Γ is 88 cm⁻¹, moving the atoms mostly perpendicular to c, with 75% of its kinetic energy on Ba (59% on Ba2 and 16% on Ba1) and 16% on Hf; and the lowest mode of the waves that double the cell, at q = (0, 0, 3/2), is 42 cm⁻¹, moving the atoms mostly perpendicular to c, with 43% of its kinetic energy on Ba (38% on Ba1), 28% on Hf, 18% on O (15% on O2) and 10% on Mn (10% on Mn2). A mode can be low because its atoms are heavy, so these shares needn't show which atom is held most loosely.", "A separate calculation of its harmonic spectrum, by frozen waves, found no imaginary mode at its own wavevectors."]}, "run_times": {"this_property": ["Drawing of randomly displaced supercells: 3 s on 4 vCPUs (AMD EPYC).", "r²SCAN+U single point, 40 runs (spin-polarised): from 36 s (120 atoms, 3 k-points) to 2.6 min (200 atoms, 3 k-points) on 16 vCPUs (AMD EPYC), summing to 58 min.", "PBEsol+U single point (40 atoms, 16 k-points, spin-polarised): 17 s on 4 vCPUs (AMD EPYC).", "PBEsol+U single point (40 atoms, 100 k-points, spin-polarised): 24 s on 16 vCPUs (AMD EPYC).", "PBEsol+U relaxation (40 atoms, 16 k-points, spin-polarised, 6 steps): 14 s on 16 vCPUs (AMD EPYC).", "PBEsol+U single point with band energies, 2 runs (40 atoms, 100 k-points, spin-polarised): 29 s (bands at 28 k-points) and 31 s (bands at 34 k-points) on 16 vCPUs (AMD EPYC).", "PBEsol+U DFPT permittivity and Born charges with their ground state (40 atoms, 49 k-points, further k-points of its own for the field's response, spin-polarised): 2.8 min on 16 vCPUs (AMD EPYC).", "phono3py and FourPhonon, phonon Boltzmann transport with three-phonon scattering and randomly sampled four-phonon processes, after a fit of force constants to given forces (20 atoms, 441 three-phonon q-points): 6.2 min on 16 vCPUs (AMD EPYC).", "Together these used 18 vCPU-hours."]}}